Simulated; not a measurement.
{"property": "core-level binding energies and their shifts (XPS)", "surface": "hydroxylated monoclinic HfO₂(-111), with 2.3 terminal OH and 2.3 bridging OH per nm²", "species": "What this step leaves on the surface.", "step": "Later ligand exchange, on hydroxylated monoclinic HfO₂(-111), with 2.3 terminal OH and 2.3 bridging OH per nm²: first Hf(NEt₂)₄ binds at O–H and loses NEt₂ as HNEt₂; and in this step the grafted group loses NEt₂ as HNEt₂ to another O–H", "equation": "O–H* + O–Hf(NEt₂)₃* → (O)₂Hf(NEt₂)₂* + HNEt₂", "notation": "A star marks what is bound to the surface. The atoms before a grafted atom count the surface's hydrogens that its ligands have taken, and it may be bonded to more. NEt₂ is diethylamido.", "molecules": ["Hf(NEt₂)₄, tetrakis(diethylamido)hafnium", "HNEt₂, diethylamine"], "structure_from": "r²SCAN+rVV10 in our DFT code relaxed it, after a search with a learned potential. In that functional the step's energy is +0.60 eV, where a negative one is downhill. That doesn't show that the step occurs, and the product may have lower forms.", "series": ["Core levels after a step on several surfaces: first Hf(NEt₂)₄ binds at X–H and loses NEt₂ as HNEt₂; and in this step the grafted group loses NEt₂ as HNEt₂ to another X–H, changing the surface", "Core levels after a step on hydroxylated monoclinic HfO₂(-111), with 2.3 terminal OH and 2.3 bridging OH per nm²: first HfL₄ binds at O–H and loses L as HL; and in this step the grafted group loses L as HL to another O–H, changing the ligand L", "Core levels after a step on hydroxylated monoclinic HfO₂(-111), with 2.3 terminal OH and 2.3 bridging OH per nm²: Hf(NEt₂)₄ loses one NEt₂ after another, the first as it arrives from the gas, changing the number of ligands already lost"], "slab": "The slab was cut from the bulk crystal, with 3 trilayers, of which the lowest is held. Water was split on it, at places that were sought with the learned potential PET-MAD and ranked in r²SCAN+rVV10. Its back has the same ending, which is held too. Here its cell has 78 O, 37 Hf, 30 H, 8 C and 2 N in all, on 1.31 nm², which makes 0.76 of the added species per nm². A terminal OH can lean over to bridge two Hf at almost no change of energy, so an adsorbate can move it. On the like face of ZrO₂ every OH is bridging.", "definition": "A binding energy is the energy that takes one electron out of that atom's core shell, with the other electrons relaxed and the nuclei held, as in the main line of an X-ray photoelectron spectrum (XPS). It counts from the clean face's vacuum level, with the substrate's own lines held where they are on the clean face, as spectra are aligned in practice. A measured spectrum counts from the sample's Fermi level, and so lies several eV lower, so it's the distances between the lines here, the substrate's included, that compare with one. A shift is this line less the other, so that a positive one is a higher binding energy. Its initial-state part is the change in the depth of the shell's Kohn–Sham level without a hole, and its final-state part is the rest, which is negative where the hole is better screened. Satellites, multiplets and vibrations are left out.", "method": "Plane-wave PAW DFT in VASP 6.6.1, in r²SCAN, HSE06 and PBEsol, all on that one structure, with a cutoff of 450 eV, real-space projectors, Gaussian smearing of 0.05 eV, the Γ point, and the Coulomb kernel cut off across the vacuum. The PAW files are O, Hf_sv_GW, H, C and N_GW. Each energy is the difference of two self-consistent total energies, with and without the hole (ΔSCF). The hole is spherical and has no spin, and the rest of the core is frozen. The runs have no spin. The electron leaves the slab. Our own classical correction turns the thin slab, with a hole in every cell, into a thick solid with one hole. It treats the hole as a charge in a layered dielectric (after Komsa and Pasquarello, Phys. Rev. Lett. 110, 095505, 2013), whose permittivity is the slab's own answer to a field in r²SCAN. With a hole the bands' fillings are held, with few or no empty bands, so VASP's warnings of too few bands and of their order are expected. The energy is minimised until a step gains under 3 meV, or for at most 16 steps (twice, if those still gain over 30), in PBEsol from the ground state's orbitals, and then in each other functional from the last one's. That aims at the state which grows out of the ground state, though where the hole pulls an empty level down, electrons can drift into it. Charges are Bader's, from critic2, and count the hole's own. They're only a rough guide to a shift, since a hole makes its atom's basin swell, and the border between two atoms of one element moves easily. So a species' gain of Bader electrons overstates what the hole draws from the slab, most of all where its atom is bonded to the surface. A bond here is a distance within about 0.4 Å of the sum of two covalent radii.", "scale": "The calculation gives only differences, so each functional is made to match one measured line of each element, which no shift depends on: Hf 4f7/2 at 14.2 eV from the Fermi level in hafnium (as given by the X-Ray Data Booklet), with HSE06 made to match r²SCAN on HfCl4 gas instead; N 1s at 405.52 eV in NH3 gas (as given by Jana and Herbert, 2023); C 1s at 290.84 eV in CH4 gas (as given by Wang and Chong, 2025); O 1s at 539.9 eV in H2O gas (as given by Ozaki et al., 2016). ", "known_errors": "Our lab check was on OH, water and small molecules on oxides, half of them on TiO₂. r²SCAN missed 14 measured shifts between two lines of one element in one sample by 0.30 eV on average, or 11% of their mean size (HSE06 by 0.31 eV and PBEsol by 0.29 eV), and by 1.1 at most, and had the right sign in 14 of the 14 of 0.2 eV or more. It missed 4 distances between lines of unlike elements by 0.34 eV on average, or 0.16% (HSE06 by 0.26 eV and PBEsol by 0.53 eV), and by 0.5 at most. That met our own marks. It had no case like this one, with such a species on this sort of substrate, so these values' errors may be larger. A transition metal's own line in a compound is less sure: r²SCAN missed 6 measured shifts of Ti, Cr, Fe and Co between gases by 0.45 eV on average, or 18% (HSE06 by 0.30 eV). The scale of Hf is set in a metallic crystal, and carries over to other materials less well. On such scales r²SCAN's binding energies of gases were off from measurements by -0.1 to +0.1 eV for Sn, -1.2 to -0.3 eV for Ti, -1.1 to -0.3 eV for Cr, +0.3 to +0.4 eV for Fe and +0.2 to +0.9 eV for Co (at most 0.3%), and no other element was tested. A distance between such a line and another element's has that error too, and shifts between like compounds should be surer. On the molecules by which we chose the PAW files, r²SCAN's shifts differed on average from those of all-electron PySCF, whose whole core relaxes, by 0.04 eV for Hf (2%; 3 molecules; 0.25 eV in the final-state part alone), 0.04 eV for N (1%; 8 molecules; 0.02 eV in the final-state part alone), 0.05 eV for C (1%; 10 molecules; 0.03 eV in the final-state part alone) and 0.03 eV for O (2%; 8 molecules; 0.05 eV in the final-state part alone). In tests on a few insulators and semiconductors, a line moved by 0.03 eV on average and 0.16 at most with the holes twice as far apart, at the same coverage (21 holes, in PBEsol); by 0.03 eV on average and 0.10 at most with a thicker slab (9 holes, in PBEsol); by 0.01 eV on average and 0.08 at most with a finer k-mesh (15 holes, in PBEsol); by 0.03 eV on average and 0.13 at most with a cutoff of 600 eV and exact projectors (9 holes, in r²SCAN). Between our thin slabs of one compound, the distance of the substrate's own lines from each other varies by up to about 0.4 eV (0.7 in SrTiO₃). No shift of a surface species from a free molecule was checked against measurements, and such a one also has the error of the face's vacuum level. The lines are for this coverage, and include the field of the species in the other cells. In three PBEsol tests outside metals, a quarter of the coverage moved a line by 0.14 to 0.37 eV, or 14 to 27% of the species' change to the vacuum level. A line also depends on its structure: bonds 0.02 Å shorter moved one molecule's Hf 4f by 0.22 eV.", "not_calculated": "The lines of 2 further sorts of atom in or beside the species.", "substrate": {"about": "Its own lines are of a hole on one atom near the clean slab's middle, which is only 5 Å under its outermost atoms, moved by their initial-state shifts to the mean of that element's atoms there.", "binding_energy_eV": {"Hf 4f7/2": {"r²SCAN": 21.33, "HSE06": 21.31, "PBEsol": 20.97}, "O 1s": {"r²SCAN": 535.2, "HSE06": 535.2, "PBEsol": 535.35}}, "standard_deviation_of_those_atoms'_levels_in_r²SCAN_eV": {"Hf": 0.05, "O": 0.21}, "electronic_permittivity_in_the_slab's_middle_in_r²SCAN": 4.5, "change_of_the_vacuum_level_from_the_clean_face's_in_r²SCAN_eV": -0.41}, "lines": [{"line": "Hf 4f7/2", "atom": "Hf1", "which_is": "Hf in C8H20HfN2, bonded to 2 N, and to 4 O of the surface", "atoms_like_it_with_itself": 1, "bond_lengths_ang": {"N": [2.03, 2.26], "surface O": [1.93, 2.06, 2.26, 2.62]}, "height_over_the_clean_face's_outermost_heavy_atom_ang": 0.4, "binding_energy_eV": {"r²SCAN": 20.34, "HSE06": 20.31, "PBEsol": 20.05}, "shifts": [{"from": "the substrate's own line", "eV": {"r²SCAN": -0.99, "HSE06": -1.0, "PBEsol": -0.92}, "initial-state_part_in_r²SCAN_eV": -1.02, "final-state_part_in_r²SCAN_eV": 0.03}, {"from": "free Hf(NEt2)4's Hf bonded to 4 N", "eV": {"r²SCAN": 0.29, "HSE06": 0.26, "PBEsol": 0.27}, "initial-state_part_in_r²SCAN_eV": 1.0, "final-state_part_in_r²SCAN_eV": -0.71}], "in_r²SCAN": {"bader_charge_without_and_with_the_hole_e": [2.45, 2.52], "species'_gain_of_bader_electrons_with_the_hole": 0.49, "correction_for_the_hole's_images_already_included_eV": 2.68}}, {"line": "N 1s", "atom": "N2", "which_is": "N in C8H20HfN2, bonded to 2 C and Hf, and to Hf of the surface", "atoms_like_it_with_itself": 1, "bond_lengths_ang": {"C": [1.47, 1.49], "Hf": [2.26], "surface Hf": [2.33]}, "height_over_the_clean_face's_outermost_heavy_atom_ang": 0.7, "binding_energy_eV": {"r²SCAN": 402.68, "HSE06": 402.79, "PBEsol": 402.85}, "shifts": [{"from": "free Hf(NEt2)4's N bonded to 2 C and Hf", "eV": {"r²SCAN": 0.13, "HSE06": 0.18, "PBEsol": 0.12}, "initial-state_part_in_r²SCAN_eV": 1.05, "final-state_part_in_r²SCAN_eV": -0.92}], "in_r²SCAN": {"bader_charge_without_and_with_the_hole_e": [-1.28, -1.2], "species'_gain_of_bader_electrons_with_the_hole": 0.25, "correction_for_the_hole's_images_already_included_eV": 2.72}}, {"line": "C 1s", "atom": "C3", "which_is": "C in C8H20HfN2, bonded to 2 H, N and C", "atoms_like_it_with_itself": 4, "bond_lengths_ang": {"H": [1.09, 1.1], "N": [1.49], "C": [1.52]}, "height_over_the_clean_face's_outermost_heavy_atom_ang": 1.6, "binding_energy_eV": {"r²SCAN": 290.11, "HSE06": 290.15, "PBEsol": 290.1}, "shifts": [{"from": "free Hf(NEt2)4's C bonded to 2 H, N and C (the mean of 8 such atoms, at 290.67 eV in r²SCAN, which lie from 290.57 to 290.90)", "eV": {"r²SCAN": -0.56, "HSE06": -0.56, "PBEsol": -0.59}, "initial-state_part_in_r²SCAN_eV": 0.33, "final-state_part_in_r²SCAN_eV": -0.89}], "in_r²SCAN": {"bader_charge_without_and_with_the_hole_e": [0.26, -0.76], "species'_gain_of_bader_electrons_with_the_hole": 0.16, "range_of_the_like_atoms'_initial-state_shifts_from_this_one_eV": [-0.02, 0.36], "correction_for_the_hole's_images_already_included_eV": 2.79}}, {"line": "N 1s", "atom": "N4", "which_is": "N in C8H20HfN2, bonded to 2 C and Hf", "atoms_like_it_with_itself": 1, "bond_lengths_ang": {"C": [1.46, 1.46], "Hf": [2.03]}, "height_over_the_clean_face's_outermost_heavy_atom_ang": 1.9, "binding_energy_eV": {"r²SCAN": 402.38, "HSE06": 402.41, "PBEsol": 402.53}, "shifts": [{"from": "free Hf(NEt2)4's N bonded to 2 C and Hf", "eV": {"r²SCAN": -0.17, "HSE06": -0.21, "PBEsol": -0.2}, "initial-state_part_in_r²SCAN_eV": 0.64, "final-state_part_in_r²SCAN_eV": -0.81}], "in_r²SCAN": {"bader_charge_without_and_with_the_hole_e": [-1.29, -1.19], "species'_gain_of_bader_electrons_with_the_hole": 0.21, "correction_for_the_hole's_images_already_included_eV": 2.84}}, {"line": "C 1s", "atom": "C5", "which_is": "C in C8H20HfN2, bonded to 3 H and C", "atoms_like_it_with_itself": 4, "bond_lengths_ang": {"H": [1.09, 1.09, 1.09], "C": [1.52]}, "height_over_the_clean_face's_outermost_heavy_atom_ang": 4.3, "binding_energy_eV": {"r²SCAN": 289.8, "HSE06": 289.81, "PBEsol": 289.8}, "shifts": [{"from": "free Hf(NEt2)4's C bonded to 3 H and C", "eV": {"r²SCAN": -0.18, "HSE06": -0.19, "PBEsol": -0.18}, "initial-state_part_in_r²SCAN_eV": 0.41, "final-state_part_in_r²SCAN_eV": -0.59}], "in_r²SCAN": {"bader_charge_without_and_with_the_hole_e": [0.01, -1.09], "species'_gain_of_bader_electrons_with_the_hole": 0.15, "range_of_the_like_atoms'_initial-state_shifts_from_this_one_eV": [-0.06, 0.47], "correction_for_the_hole's_images_already_included_eV": 3.18}}, {"line": "O 1s", "atom": "O6", "which_is": "surface O bonded to 3 Hf, and to Hf of the species", "atoms_like_it_with_itself": 1, "bond_lengths_ang": {"Hf": [2.08, 2.2, 2.26], "species Hf": [2.62]}, "height_over_the_clean_face's_outermost_heavy_atom_ang": -1.4, "binding_energy_eV": {"r²SCAN": 534.74, "HSE06": 534.74, "PBEsol": 534.9}, "shifts": [{"from": "the substrate's own line", "eV": {"r²SCAN": -0.46, "HSE06": -0.45, "PBEsol": -0.45}, "initial-state_part_in_r²SCAN_eV": -0.37, "final-state_part_in_r²SCAN_eV": -0.09}], "in_r²SCAN": {"bader_charge_without_and_with_the_hole_e": [-1.34, -0.82], "correction_for_the_hole's_images_already_included_eV": 2.49}}, {"line": "O 1s", "atom": "O7", "which_is": "surface O bonded to 3 Hf, and to Hf of the species", "atoms_like_it_with_itself": 1, "bond_lengths_ang": {"Hf": [2.17, 2.19, 2.27], "species Hf": [2.26]}, "height_over_the_clean_face's_outermost_heavy_atom_ang": -1.5, "binding_energy_eV": {"r²SCAN": 535.37, "HSE06": 535.37, "PBEsol": 535.48}, "shifts": [{"from": "the substrate's own line", "eV": {"r²SCAN": 0.16, "HSE06": 0.18, "PBEsol": 0.13}, "initial-state_part_in_r²SCAN_eV": 0.15, "final-state_part_in_r²SCAN_eV": 0.01}], "in_r²SCAN": {"bader_charge_without_and_with_the_hole_e": [-1.37, -0.83], "correction_for_the_hole's_images_already_included_eV": 2.49}}, {"line": "Hf 4f7/2", "atom": "Hf8", "which_is": "surface Hf bonded to 6 O, and to N of the species", "atoms_like_it_with_itself": 1, "bond_lengths_ang": {"O": [2.03, 2.13, 2.15, 2.19, 2.19, 2.2], "species N": [2.33]}, "height_over_the_clean_face's_outermost_heavy_atom_ang": -1.5, "binding_energy_eV": {"r²SCAN": 21.16, "HSE06": 21.14, "PBEsol": 20.81}, "shifts": [{"from": "the substrate's own line", "eV": {"r²SCAN": -0.17, "HSE06": -0.16, "PBEsol": -0.16}, "initial-state_part_in_r²SCAN_eV": -0.15, "final-state_part_in_r²SCAN_eV": -0.02}], "in_r²SCAN": {"bader_charge_without_and_with_the_hole_e": [2.63, 2.75], "correction_for_the_hole's_images_already_included_eV": 2.49}}, {"line": "O 1s", "atom": "O9", "which_is": "surface O bonded to 2 Hf, and to Hf of the species", "atoms_like_it_with_itself": 1, "bond_lengths_ang": {"Hf": [2.02, 2.15], "species Hf": [2.06]}, "height_over_the_clean_face's_outermost_heavy_atom_ang": -0.7, "binding_energy_eV": {"r²SCAN": 534.78, "HSE06": 534.78, "PBEsol": 534.94}, "shifts": [{"from": "the substrate's own line", "eV": {"r²SCAN": -0.43, "HSE06": -0.41, "PBEsol": -0.41}, "initial-state_part_in_r²SCAN_eV": -0.53, "final-state_part_in_r²SCAN_eV": 0.1}], "in_r²SCAN": {"bader_charge_without_and_with_the_hole_e": [-1.28, -0.78], "correction_for_the_hole's_images_already_included_eV": 2.53}}, {"line": "O 1s", "atom": "O10", "which_is": "surface O bonded to Hf, and to Hf of the species", "atoms_like_it_with_itself": 1, "bond_lengths_ang": {"Hf": [2.0], "species Hf": [1.93]}, "height_over_the_clean_face's_outermost_heavy_atom_ang": 0.3, "binding_energy_eV": {"r²SCAN": 534.04, "HSE06": 534.0, "PBEsol": 534.21}, "shifts": [{"from": "the substrate's own line", "eV": {"r²SCAN": -1.16, "HSE06": -1.2, "PBEsol": -1.13}, "initial-state_part_in_r²SCAN_eV": -1.19, "final-state_part_in_r²SCAN_eV": 0.03}], "in_r²SCAN": {"bader_charge_without_and_with_the_hole_e": [-1.22, -0.73], "correction_for_the_hole's_images_already_included_eV": 2.61}}], "agreement_of_the_functionals": {"shifts_whose_sign_they_agree_on": 11, "shifts_whose_sign_they_disagree_on": 0, "their_mean_span": "0.04 eV, or 8% of the shifts' mean size"}, "clean_face's_top_atoms'_binding_energies_in_r²SCAN_eV": ["O bonded to H and Hf, 0.0 Å deep: 535.96", "Hf bonded to 7 O, 1.9 Å deep: 21.28", "Hf bonded to 7 O, 2.2 Å deep: 21.59", "O bonded to H and 2 Hf, 0.6 Å deep: 536.22", "O bonded to 3 Hf, 1.3 Å deep: 534.75", "O bonded to 3 Hf, 1.2 Å deep: 535.15", "Hf bonded to 6 O, 1.9 Å deep: 21.52", "O bonded to 4 Hf, 2.8 Å deep: 535.51", "O bonded to 3 Hf, 2.0 Å deep: 534.75", "O bonded to 3 Hf, 1.7 Å deep: 535.11", "O bonded to 3 Hf, 3.2 Å deep: 535.19"], "structure": {"about": "In Å, with z along the outward normal. The atoms with lines are numbered, and the rest of the species and the slab's nearest atoms follow.", "cell_ang": [[11.87, 0.0, 0.0], [-4.945, 11.033, 0.0], [0.0, 0.0, 26.0]], "atoms": ["Hf1 0.00 0.00 0.00", "N2 -1.11 1.94 0.35", "C3 -0.27 2.84 1.20", "N4 1.31 -0.43 1.49", "C5 0.99 -1.08 3.88", "O6 -1.84 0.45 -1.81", "O7 0.71 -1.03 -1.88", "Hf8 -0.81 2.39 -1.92", "O9 0.95 1.44 -1.12", "O10 -1.27 -1.45 -0.08", "C -0.89 4.19 1.55", "C -2.49 1.84 0.84", "C -2.61 1.21 2.22", "H -1.28 4.68 0.66", "H -1.71 4.10 2.27", "H -0.12 4.82 1.99", "H -0.01 2.33 2.14", "H 0.66 3.01 0.67", "H -3.05 1.21 0.14", "H -2.97 2.83 0.83", "H -2.09 1.80 2.98", "H -3.66 1.14 2.52", "H -2.20 0.20 2.23", "C 1.08 -1.53 2.42", "C 2.61 0.22 1.60", "C 3.79 -0.73 1.38", "H 1.94 -0.65 4.23", "H 0.76 -1.93 4.52", "H 0.21 -0.33 4.00", "H 1.86 -2.29 2.32", "H 0.14 -2.02 2.13", "H 2.72 0.71 2.58", "H 2.65 1.02 0.86", "H 4.71 -0.16 1.22", "H 3.59 -1.36 0.50", "H 3.95 -1.40 2.23", "Hf -1.44 -1.77 -2.05", "Hf 1.94 0.57 -2.66", "O 0.47 3.94 -2.22", "Hf -3.76 0.80 -2.53", "O 0.18 1.41 -3.54", "O -2.55 2.44 -3.24", "Hf 1.76 -2.91 -2.29", "O -1.91 4.24 -1.55", "O -3.40 -1.25 -2.95", "O 2.36 4.72 -0.31", "O -1.99 9.71 -3.18", "H 2.37 -3.63 0.13", "O -0.23 -3.47 -2.31", "O 3.78 0.49 -1.61", "O -2.65 -3.38 -1.54", "Hf -0.14 9.66 -2.04", "H 3.12 4.46 0.21", "O 2.90 2.51 -3.02", "O -1.08 7.79 -1.73", "O 1.56 -3.59 -0.38", "O -1.27 -1.89 -4.23", "O -4.83 2.60 -2.14", "H 2.01 9.19 -0.36", "Hf -0.67 5.75 -2.33"]}, "run_times": ["the ground state of a slab in VASP, in PBEsol and then r²SCAN and then HSE06, with its answer to a field (155 atoms): 3,811 s on 16 vCPUs (AMD EPYC).", "a core hole of a slab in VASP, in PBEsol and then r²SCAN and then HSE06, 10 runs (155 atoms): 2,380 to 3,642 s each on 16 vCPUs (AMD EPYC, Intel Xeon)."]}